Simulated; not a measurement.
{"formula": "Ca2BN2Br", "space_group": "R-3m", "property": "effective masses", "method": {"name": "r²SCAN without spin–orbit coupling or phonons, as the bare bands' conductivity masses, averaged over each edge's carriers at 300 K", "program": "The DFT code and BoltzTraP2 26.3.1", "known_error": "We have no test on bands as narrow as its holes', whose masses depend strongly on the functional, and whose real carriers often hop as small polarons, while in our tests the electrons' masses of 12 semiconductors were 8% off HSE06's."}, "notes": ["A carrier's mass is the harmonic mean over directions.", "The distance to the next band is the least at one k-point, among the states within 0.1 eV of the edge.", "Values are capped at 50 mₑ. A heavier mass is only rough, and the interpolation's noise can make it far too light.", "Coordinates of k are in the reciprocal axes of the conventional cell.", "The remaining notes are on the crystal's structure and ground state.", "The gap in r²SCAN is typically 20 to 30% too narrow, by our tests."], "structure": {"cell": {"a": 3.858, "c": 25.866}, "sites": [["Ca", "6c", 0, 0, 0.2512], ["B", "3a", 0, 0, 0], ["N", "6c", 0, 0, 0.0518], ["Br", "3b", 0, 0, 0.5]], "relaxed_in": "r²SCAN", "starting_structure": "a calculated one, made by putting other elements into a structure from the Materials Project or the Crystallography Open Database and relaxing it with the learned potential PET-OMat"}, "values": {"electron_mass_mₑ": 0.43, "electron_masses_by_direction_mₑ": {"in the ab plane": 0.4, "along c": 0.51}, "electron_density_of_states_mass_mₑ": 0.43, "effective_density_of_conduction_states_at_300_K_per_cm3": 7e+18, "conduction_bottom_at": "Γ", "distance_to_the_next_conduction_band_eV": 1.56, "hole_mass_mₑ": 6.3, "hole_masses_by_direction_mₑ": {"in the ab plane": 4.2, "along c": "over 50"}, "hole_density_of_states_mass_mₑ": 15, "effective_density_of_valence_states_at_300_K_per_cm3": 1.4e+21, "valence_top_at": "zone-boundary point k = (0.5, 0, 0.5)", "distance_to_the_next_valence_band_eV": 0.35}, "ground_state": {"method": "r²SCAN", "program": "dft", "energy_above_hull_meV_per_atom": 0, "magnetic_order": "none"}, "notes_on_the_results": {"notes": ["Holes, whose edge lies at the zone-boundary point k = (0.5, 0, 0.5): 4.21 mₑ in the ab plane and 350 along c, with a harmonic mean of 6.28. Their density-of-states mass, with all bands and valleys, is 14.6 mₑ. At the edge's own wavevector, the next band lies 0.55 eV lower. Among the states within 0.1 eV of the edge, that vertical distance falls to about 0.35 eV."]}, "run_times": {"this_property": ["r²SCAN single point with band energies, 5 runs (6 atoms, 100 k-points): from 6 s (bands at 56 k-points) to 28 s (bands at 320 k-points) on 4 vCPUs, summing to 65 s.", "BoltzTraP2, band interpolation and Boltzmann transport (6 atoms, 3 bands, 372 irreducible k-points): 9 s on 4 vCPUs (AMD EPYC).", "Together these used 4.9 vCPU-minutes."]}}